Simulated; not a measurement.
{"formula": "K2Pt(H2O2)(CN)4", "space_group": "C2/c", "property": "refractive index and optical absorption", "method": {"name": "r²SCAN by independent particles, moved to HSE06's gap, without excitons, local fields, phonons or spin–orbit coupling", "program": "dft", "known_error": "In our tests on 54 crystals with direct gaps over 1.2 eV, it missed the refractive index measured below the gap by 3% on average, while Abbe numbers were about a quarter too high, and absorption near the edge was often only half the measured."}, "notes": ["If p, d or f levels of Pt form a band edge, spin–orbit coupling mixes them, which can shrink the spread between polarisations.", "Local fields, which are strong in an O–O pair, would lower the index most along its bond, and can halve the birefringence.", "The onsets share the error of HSE06's gap. We have no test on such crystals, and in our tests on nine compounds of Pd, Pt or Ir without moments, none an oxide, fluoride or chloride, HSE06 missed the measured gap by 0.3 eV on average, either way.", "The remaining notes are on the crystal's structure and ground state.", "In our tests on compounds of Rh, Ir, Pd, Pt or Au with oxygen or a halogen, the gap in r²SCAN was typically 30 to 50% narrower than HSE06's, which may itself be too wide.", "With spin–orbit coupling a gap in r²SCAN is usually too narrow, so it needn't be nearer the real one than the gap without."], "caution": "Some of these results are doubtful; see the notes after them.", "values": {"refractive_index_at_long_wavelengths": 1.79, "electronic_permittivity": 3.2, "refractive_index_at_589_nm": 1.98, "refractive_index_at_589_nm_by_polarisation": {"along b": 1.82, "perpendicular to the bc plane": 1.82, "along c": 2.28}, "birefringence_at_long_wavelengths": 0.028, "birefringence_at_589_nm": 0.464, "abbe_number": null, "onset_of_direct_absorption_at_1_per_μm_eV": 2.44, "onset_above_band_gap_eV": 0.0, "onset_of_direct_absorption_at_10_per_μm_eV": 2.46, "direct_absorption_at_589_nm_per_μm": 0, "efficiency_of_an_ideal_solar_cell_0.5_μm_thick_by_direct_absorption_percent": 13.5}, "structure": {"cell": {"a": 13.403, "b": 11.192, "c": 6.532, "beta": 105.38}, "sites": [["K", "8f", 0.1666, 0.358, 0.1994], ["Pt", "4a", 0, 0, 0], ["C", "8f", 0.0537, 0.1651, 0.5182], ["C", "8f", 0.1429, 0.0634, 0.0742], ["O", "8f", 0.0558, 0.4442, 0.7903], ["N", "8f", 0.0839, 0.2629, 0.5251], ["N", "8f", 0.2267, 0.1014, 0.1172], ["H", "8f", 0.0757, 0.3838, 0.6977]], "relaxed_in": "r²SCAN", "starting_structure": "a calculated one from the Open Quantum Materials Database"}, "ground_state": {"method": "r²SCAN", "program": "dft", "energy_above_hull_meV_per_atom": 330, "magnetic_order": "none"}, "notes_on_the_results": {"notes": ["Every transition is moved up by 0.69 eV, which makes the least direct gap 2.44 eV, as in HSE06. That is also its band gap.", "The transition across r²SCAN's least direct gap, at Γ, is allowed: its Kane energy 2|p|²/m is 2.64 eV, as a mean over polarisations.", "Some polarisation reaches 1 per μm at 2.44 eV, and each has done so by 4.60 eV. But they don't all reach it at once until 4.79 eV.", "Up to 9 eV, the mean ε₂, smoothed by 0.1 eV, has peaks of 3.3 at 2.6 eV, 0.97 at 4.9 eV, 4.0 at 7.7 eV and 4.6 at 8.6 eV.", "The mean index rises by 0.2126 from 656 to 486 nm, for an Abbe number of 4.6, which doesn't count, since the crystal absorbs at or near those wavelengths.", "Sunlight (AM1.5G) offers 7.0 mA/cm² above the band gap of 2.44 eV, of which a film 500 nm thick on a mirror, with no reflection at its front, absorbs 6.8. With only the radiative loss of a perfect absorber with that gap, a film's efficiency would be 13.5%.", "Spin–orbit coupling, which is left out, narrows the least direct gap by 0.15 eV, and may move the onsets by as much."]}, "run_times": {"this_property": ["HSE06 single point with band energies (30 atoms, 24 k-points, bands at 1 k-point): 25 s on 16 vCPUs (AMD EPYC).", "r²SCAN single point with independent-particle optics (30 atoms, 40 k-points, 20-point k-mesh for the optics, 193 bands, k·p interpolation between the k-points): 27 s on 16 vCPUs (AMD EPYC).", "r²SCAN single point with independent-particle optics (30 atoms, 40 k-points, 1 k-point for the optics, 55 empty bands): 15 s on 16 vCPUs (AMD EPYC).", "Together these used 18 vCPU-minutes."]}}